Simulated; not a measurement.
{"formula": "Sc2Mg2AgAu2Zn", "space_group": "P-4m2", "property": "surface energy and work function", "of": {"face": "(0 0 1)", "terminations": ["ScMg, with AuZn at 1.64 Å beneath it as cut", "AgAu, with ScMg at 1.67 Å beneath it as cut"]}, "method": {"name": "r²SCAN on a slab", "program": "dft", "known_error": "In our r²SCAN tests, work functions were 0.2 eV too low on average and up to 0.7 (37 faces of 16 crystals), and five elements' mean surface energies within 21% of measurement; compounds' are untested."}, "notes": ["The surface stress is rough: in our test on one face of a metal, it went from 0.8 to 1.9 N/m with the mesh and the thickness.", "The cut breaks 9.1 Mg–Ag (2.87 Å), 9.1 Mg–Au (2.87 Å), 9.1 Sc–Ag (2.89 Å), 9.1 Sc–Au (2.89 Å), 9.1 Sc–Mg (3.34 Å), 4.5 Ag–Au (3.31 Å) and 4.5 Au–Zn (3.31 Å) bonds per nm², for the two new faces together.", "The slab's two sides differ, so its energy and stress are their means, and any pair of numbers is in the order of the terminations.", "The slab is bare and stoichiometric. A learned potential (PET-OMat) chose its cut and starting positions, from which r²SCAN relaxed it, with its middle held. A reconstruction may have been missed, and no other thickness was tried.", "The values leave out spin–orbit coupling."], "values": {"mean_surface_energy_J_per_m2": 1.37, "work_function_eV": [3.41, 4.24], "mean_tensile_surface_stress_averaged_over_directions_N_per_m": 1.4, "outer_atoms_move_out_from_slab_middle_A": [{"Mg": -0.03, "Sc": -0.08}, {"Ag": 0.09, "Au": -0.18}]}, "structure": {"cell": {"a": 4.691, "c": 6.621}, "sites": [["Sc", "2g", 0, 0.5, 0.2543], ["Mg", "2g", 0, 0.5, 0.7493], ["Ag", "1a", 0, 0, 0], ["Au", "1b", 0.5, 0.5, 0], ["Au", "1d", 0, 0, 0.5], ["Zn", "1c", 0.5, 0.5, 0.5]], "relaxed_in": "r²SCAN", "starting_structure": "a calculated one from the Open Quantum Materials Database", "slab": {"atoms": 16, "thickness_A": 13.2, "surface_cell": {"a": 4.69, "b": 4.69, "gamma": 90.0}}}, "ground_state": {"method": "r²SCAN", "program": "dft", "energy_above_hull_meV_per_atom": 3, "magnetic_order": "none"}, "notes_on_the_results": {"notes": ["Another cut of this face gives 1.41 J/m².", "Another cut of this face gives 1.47 J/m², as the mean of its two sides."]}, "run_times": {"this_property": ["The learned potential PET-OMat, first guess at the structure, which DFT may not use (8 atoms): 11 s on 4 vCPUs (AMD EPYC).", "The learned potential PET-OMat, screening and relaxations of candidate slabs, 4 runs (at most 112 atoms): from 34 s (1 face) to 2.9 min (13 faces) on 16 vCPUs (AMD EPYC), summing to 4.8 min.", "r²SCAN relaxation in a fixed cell, 6 runs (cell with vacuum): from 27 s (16 atoms, 64 k-points, 3 steps) to 3.3 min (48 atoms, 20 k-points, 5 steps) on 16 vCPUs (Intel Xeon), summing to 8.1 min.", "r²SCAN single point, 8 runs: from 30 s (16 atoms, 810 k-points) to 3.4 min (48 atoms, 42 k-points, cell with vacuum) on 16 vCPUs (Intel Xeon), summing to 10 min.", "r²SCAN single point, 3 runs (8 atoms): from 41 s (1,440 k-points) to 92 s (1,428 k-points) on 4 vCPUs (Intel Xeon), summing to 3.5 min.", "Together these used 6.4 vCPU-hours.", "These runs were for 6 cuts of its faces together."]}}